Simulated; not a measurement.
{"formula": "K3DyY2S6", "space_group": "C2/m", "property": "relaxed structure and formation energy", "method": {"name": "r²SCAN+rVV10", "program": "our DFT code"}, "notes": ["A learned potential took the relaxation's first steps, and DFT finished it. No distortion of lower symmetry was looked for, except any that an order of spins or orbitals brings, so the crystal may be unstable against one.", "The hull is built from a list of measured and predicted phases of these elements, in the same method. Most of those were relaxed by a learned potential and then loosely by DFT, which in a few left the potential's cell as it was.", "A label such as K1 counts that element's sites, in the structure's order.", "The formation energy is relative to bcc K, hcp Dy (taken without spin, though weak 5d moments would lower that metal by about 20 meV per atom in r²SCAN with 4f frozen), hcp Y (ferromagnetic in r²SCAN+rVV10, unlike the real metal; the moments lower that metal by about 40 meV per Y atom) and orthorhombic S₈.", "Our list of phases has no other structure of this formula, so none was compared.", "Dy is calculated as trivalent, with its 4f electrons held in the core, so their moment and levels are left out. Its PAW file is pslibrary's, regenerated with an added f projector that was set by agreement with VASP.", "Holding 4f in the core leaves false steps in formation energy from one lanthanide to the next. The energy above the hull mostly cancels these steps. A frozen 4f shell overstates the lanthanides' contraction. In our r²SCAN tests against measured cells, insulators' volumes were typically 2% too large with Pr or Nd and 1 to 2% too small with Dy to Tm, against 0.5% too large with Y, La or Lu.", "The gap in r²SCAN+rVV10 is usually too narrow, but the 4f levels that are left out, above all Pr's and Tb's, can really lie inside a wide gap, and make the real one narrower still."], "structure": {"cell": {"a": 6.966, "b": 12.067, "c": 7.629, "beta": 107.73}, "sites": [["K", "2a", 0, 0, 0], ["K", "4g", 0, 0.3333, 0], ["Dy", "2d", 0, 0.5, 0.5], ["Y", "4h", 0, 0.1667, 0.5], ["S", "4i", 0.2353, 0, 0.7043], ["S", "8j", 0.2346, 0.3336, 0.7043]], "relaxed_in": "r²SCAN+rVV10", "before_relaxation": {"source": "a calculated one from the Alexandria database", "space_group": "C2/m", "cell": {"a": 7.023, "b": 12.164, "c": 7.734, "beta": 107.62}, "sites": [["K", "2a", 0, 0, 0], ["K", "4g", 0, 0.3331, 0], ["Dy", "2d", 0, 0.5, 0.5], ["Y", "4h", 0, 0.1666, 0.5], ["S", "4i", 0.2344, 0, 0.702], ["S", "8j", 0.2338, 0.3335, 0.7019]]}}, "values": {"formation_energy_eV_per_atom": -2.206, "energy_above_hull_meV_per_atom": 0, "band_gap_eV": 2.66, "gap_is_direct": false, "least_direct_gap_eV": 3.05, "density_g_per_cm3": 3.53, "volume_Å3_per_atom": 25.45, "magnetic_order_without_4f_moments": "none", "dimensions_of_bonding": 3, "is_polar": false, "nearest_neighbours_Å": {"Dy–S": 2.75, "Y–S": 2.76, "K–S": 3.16}, "neighbours": {"K1": "6 S (4 at 3.16 and 2 at 3.17 Å) [KS₆ octahedron, angles 79 to 101°]", "K2": "6 S (4 at 3.16 and 2 at 3.17 Å) [KS₆ octahedron, angles 79 to 101°]", "Dy": "6 S at 2.75 Å [DyS₆ octahedron, angles 86 to 94°]", "Y": "6 S at 2.76 Å [YS₆ octahedron, angles 86 to 94°]", "S1": "1 Dy at 2.75 Å, 2 Y at 2.76 Å and 3 K (2 at 3.16 and 1 at 3.17 Å)", "S2": "1 Dy at 2.75 Å, 2 Y at 2.76 Å and 3 K (2 at 3.16 and 1 at 3.17 Å)"}, "lowest_mixture_of_other_formulas": [{"formula": "KYS2", "space_group": "R-3m", "share_of_atoms": 0.667, "formation_energy_eV_per_atom": -2.206, "structure_is_from": "the Materials Project"}, {"formula": "KDyS2", "space_group": "R-3m", "share_of_atoms": 0.333, "formation_energy_eV_per_atom": -2.206, "structure_is_from": "the Materials Project"}], "energy_above_that_mixture_meV_per_atom": 0}, "notes_on_the_results": {"notes": ["Through its 6 S, Dy shares edges with 6 Y. Through its 6 S, Y shares edges with 3 Dy and 3 Y. That count leaves out K.", "No moments survive from a start with parallel spins.", "The band gap is indirect, from Γ to the zone-boundary point k = (0, 1, 0). The least direct gap lies at a point near k = (0, 0.89, 0). Here k is in the reciprocal axes of the conventional cell."], "on_the_method": {"known_error": "On compounds with a large volume per atom in our tests, it missed measured formation enthalpies by 0.06 eV per atom and volumes by 1.7% on average. Its competing phases and elements may have used any of our builds. Put on one zero, their energies agreed within 0.13 meV per atom in nine of ten, but about one magnetic run in fifty ended in another state."}}, "run_times": {"relaxation_and_ground_state": ["The learned potential PET-OMat, first guess at the structure, which DFT may not use (12 atoms): 10 s on 4 vCPUs (AMD EPYC).", "Our DFT code, r²SCAN+rVV10 single point (12 atoms, 32 k-points, spin-polarised): 33 s on 4 vCPUs (Intel Xeon).", "Our DFT code, r²SCAN+rVV10 single point (12 atoms, 135 k-points): 10 s on 16 vCPUs (Intel Xeon).", "Our DFT code, r²SCAN+rVV10 relaxation (12 atoms, 32 k-points, 5 steps): 9 s on 16 vCPUs (Intel Xeon).", "Our DFT code, r²SCAN+rVV10 single point with band energies, 2 runs (12 atoms, 40 k-points): 6 s (bands at 34 k-points) and 13 s (bands at 77 k-points) on 16 vCPUs (Intel Xeon).", "Our DFT code, r²SCAN+rVV10 single point with band energies (12 atoms, 40 k-points, bands at 18 k-points): 18 s on 4 vCPUs (Intel Xeon).", "Together these used 14 vCPU-minutes."]}}